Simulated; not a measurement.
{"formula": "Ag2GaCrF8", "space_group": "Cmmm", "property": "orbital make-up of the electronic states", "method": {"name": "r²SCAN+U (U = 1 eV on Cr), with Löwdin's projections of the states", "program": "our DFT code", "known_error": "In our tests on eleven compounds of Cr to Ni, VASP's U, which acts on other orbitals than our DFT code's, gave the d states 1 to 9 points more of the valence edge, in one made the lowest empty state another band's, and moved the d states' centre up by up to 0.4 eV and the anion's p down by up to 0.6 in the five where those were compared, while another choice of orbitals often changes a share by 10 to 60% of itself."}, "notes": ["Our DFT code projects the states on free atoms' orbitals, made orthogonal by Löwdin's method, and our own script averages over energy, so counts and shares are approximate.", "A shell's centre is the mean energy of the middle 80% of its filled states, over all its element's atoms, and its marks are the means around their 10% and 90% points. Its count includes its share of the bonds, so a formally empty shell has one too.", "What a shell has below the lowest energy that is counted, as in the 2s bands of N, O and F, is left out, so its count can be short.", "Energies are from the valence-band top, and states are counted down to −12 eV, or −17 for Ga 4s. A shell may have gaps between its marks, so its centre is a mean and needn't be a level. Weight in a distant band can pull a mark far out, and the centre too.", "The U lowers the filled states of the shell that it acts on and raises the empty ones, so these figures depend on its size.", "The shares of the highest filled and the lowest empty state are means over any states that are degenerate with them. Those within 0.3 eV can differ, since a flatter band nearby can outweigh that state.", "The rest of the states lies in shells that aren't named, such as most elements' outer s, or in no orbital, as between the atoms. At the lowest empty state it is so large that the named shells are a poor description. Most metals' empty p shells aren't projected on, so their neighbours' counts and shares take in part of that weight.", "The remaining notes are on the crystal's structure and ground state.", "In our tests on five chlorides and bromides, the gap in r²SCAN with a U was up to 1.5 eV too narrow. We have tested no fluoride, whose gap may be several eV too narrow.", "r²SCAN+U can choose the wrong magnetic order, or give one to a crystal that really has none."], "caution": "The crystal's structure or ground state is in some doubt; see the notes after the results.", "values": {"filled_shells": {"Ag 4d": {"electrons_per_atom": 9.9, "centre_eV": -0.93, "lower_mark_eV": -2.7, "upper_mark_eV": -0.3}, "Ga 4s": {"electrons_per_atom": 0.4, "centre_eV": -7.75, "lower_mark_eV": -8.0, "upper_mark_eV": -5.0}, "Ga 4p": {"electrons_per_atom": 0.5, "centre_eV": -5.82, "lower_mark_eV": -6.5, "upper_mark_eV": -3.2}, "Cr 3d": {"electrons_per_atom": 3.9, "centre_eV": -2.81, "lower_mark_eV": -6.0, "upper_mark_eV": -0.6}, "F 2p": {"electrons_per_atom": 5.6, "centre_eV": -4.43, "lower_mark_eV": -6.3, "upper_mark_eV": -2.7}}, "shares_within_0.3_eV_of_the_valence_band_top_percent": {"Ag 4d": 76, "F 2p": 18, "Cr 3d": 4, "the rest": 1}, "shares_within_0.3_eV_of_the_conduction_band_bottom_percent": {"Cr 3d": 63, "F 2p": 13, "Ga 4s": 2, "Ga 4p": 2, "Ag 4d": 1, "the rest": 19}, "shares_of_the_highest_filled_state_percent": {"Ag 4d": 62, "F 2p": 25, "Cr 3d": 12, "the rest": 1}, "shares_of_the_lowest_empty_state_percent": {"Ga 4s": 11, "Ag 4d": 2, "F 2p": 2, "the rest": 84}, "other_spins_edge_below_the_valence_band_top_eV": 0.19, "other_spins_edge_above_the_conduction_band_bottom_eV": 0.04, "top_and_bottom_have_opposite_spins": false}, "structure": {"cell": {"a": 7.411, "b": 7.565, "c": 6.04}, "sites": [["Ag", "4k", 0, 0, 0.2482], ["Ga", "2b", 0.5, 0, 0], ["Cr", "2c", 0.5, 0, 0.5], ["F", "4g", 0.2543, 0, 0], ["F", "4h", 0.247, 0, 0.5], ["F", "8n", 0, 0.3353, 0.2504]], "relaxed_in": "r²SCAN+U (U = 1 eV on Cr)", "starting_structure": "a calculated one from the Alexandria database"}, "ground_state": {"method": "r²SCAN+U", "program": "our DFT code", "energy_above_hull_meV_per_atom": 64, "magnetic_order": "ferromagnetic", "kind_of_order_is_decided_in_this_method": false}, "notes_on_the_results": {"notes": ["The remaining notes are on the crystal's structure and ground state.", "The magnetic order is undecided, since the lowest states are too close to rank with confidence.", "The gap depends on the order: in r²SCAN+U and on the same k-points, another state, with opposed spins and no net moment, has a gap that is 0.11 eV wider."]}, "run_times": {"this_property": ["Our DFT code, r²SCAN+U single point with density of states (12 atoms, 100 k-points, 1,089-point k-mesh for the density of states, spin-polarised): 28 s on 16 vCPUs (AMD EPYC)."]}}